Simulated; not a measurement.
{"reaction": "[In(NHMe)3]2 → 2 In(NHMe)3", "what": "Splitting the dimer of tris(methylamido)indium, in the gas", "ligands": {"NHMe": "methylamido"}, "about": "Each species is calculated as one uncharged molecule in vacuum, in its lowest form found, whatever its form in a real solid, liquid or vapour. Molecules are chosen to fill series, and some have never been made.", "series": ["Splitting the dimer of M(NHMe)3, in the gas", "Splitting the dimer of InZ3, in the gas"], "method": {"program": "The DFT code, in Gaussian basis sets, with all electrons and scalar relativity (X2C).", "structures": "Shapes, conformers and spins were searched with the learned potential OrbMol-v2. The lowest few of each spin were then relaxed in PBE0-D3(BJ), which also gave the harmonic vibrations. That used x2c-TZVPPall on C and H, and the energies' basis on other atoms.", "energies": "Single points on those structures, each with a search for lower electronic states, in x2c-TZVPPall (quadruple zeta from K on) with added diffuse functions, and with no counterpoise correction. Open shells are unrestricted, and so is a singlet where that lowers it. Each species has the spin that is lowest in ωB97M-V, which is the main method. ωB97M(2) is a double hybrid.", "CCSD(T)": "On restricted Hartree–Fock orbitals, in x2c-TZVPPall, plus MP2's change on going to x2c-QZVPPall with added diffuse functions. Hf to Hg instead have cc-pwCVTZ-PP and cc-pwCVQZ-PP, with core potentials. The valence is correlated, with any shells just under it, and the rest is frozen. It isn't extrapolated to a complete basis.", "thermal_terms": "An ideal gas at 1 bar, of rigid rotors with PBE0-D3(BJ)'s unscaled harmonic vibrations. The entropy of modes under about 100 cm⁻¹ is damped by Grimme's formula. Only one conformer counts, so entropies and free energies of floppy molecules are rough. All the methods share these terms, and the spin–orbit shift.", "charges_and_bond_orders": "Intrinsic charges and spin populations come from the DFT code's own form of intrinsic atomic orbitals, and bond orders are Wiberg–Mayer indices in similar orbitals.", "spin_orbit_coupling": "Its shift is that of self-consistent two-component PBE0, in a triple-zeta basis with spin–orbit core potentials on heavy atoms. A light degenerate radical has its first-order lowering instead, and a free F, Cl or Br atom has its hydride's shift plus that lowering (an atom's from the DFT code's built-in PBE atom)."}, "check_against_measurements": "This reaction counts as unchecked, as the check had too few cases like it. On 20 measured enthalpies of splitting dimers (halides of Li, Na, K, Al, Ga, In, Sn and Fe, and Al2Me6), ωB97M-V is off by a mean of 5 kJ/mol (3.1%), and passes the marks that were set beforehand.", "check_of_the_search": "Of 139 random reactions that were searched again, with 2.5 times the effort and other random starts, 0 of 263 species and 2 of 32 saddles came out over 4 kJ/mol lower. The largest fall in a barrier was 41 kJ/mol (13%). The reaction enthalpies moved by a mean of 0.1 kJ/mol (0.04%). That leaves out 1 whose repeat hadn't ended.", "products_less_reactants": {"enthalpy_at_298_K_kJ_per_mol": {"ωB97M-V": 200.8, "PBE0-D3(BJ)": 195.0, "r²SCAN-D4": 197.7, "ωB97M(2)": 202.2, "CCSD(T)": 206.0}, "agreement": "The 5 values agree on its sign. They span 11 kJ/mol, or 5% of ωB97M-V's.", "its_parts_kJ_per_mol": {"ωB97M-V electronic energy": 208.4, "spin–orbit shift": -0.2, "PBE0-D3(BJ) zero-point energy": -9.8, "heating to 298 K": 2.4}, "PBE0-D3(BJ)_entropy_at_298_K_J_per_mol_K": 213, "ωB97M-V_Gibbs_energy_at_1_bar_kJ_per_mol": {"298 K": 137, "500 K": 94, "700 K": 51}, "D3(BJ)_dispersion's_part_of_PBE0's_value_kJ_per_mol": 38.5}, "ceilings_on_the_rate": {"method": "A rough ceiling, as no path was searched: the equilibrium constant, times the rate at which the two products would rejoin if every collision of hard spheres 5 Å across did so, and at most kT/h. A barrier to rejoining, a change of spin or the need to line up makes the real rate lower, perhaps by powers of ten. It's the forward rate alone, in the high-pressure limit, so a small molecule at a reactor's pressure can be far slower, and a surface far faster. The rates aren't checked against measurements, and an error of 10 kJ/mol changes one 8-fold at 300 °C. The methods share their entropies, whose error can be tenfold too, and isn't in the spread.", "200 °C": {"log10_of_the_rate_per_s": {"ωB97M-V": -1.7, "PBE0-D3(BJ)": -1.1, "r²SCAN-D4": -1.3, "ωB97M(2)": -1.8, "CCSD(T)": -2.3}, "spread_across_methods_in_powers_of_ten": 1.2, "in_ωB97M-V": {"set_by": "the products' parting", "ΔH_kJ_per_mol": 199, "log10_of_the_prefactor_of_exp(−ΔH/RT)_per_s": 20.3}}, "300 °C": {"log10_of_the_rate_per_s": {"ωB97M-V": 2.1, "PBE0-D3(BJ)": 2.7, "r²SCAN-D4": 2.4, "ωB97M(2)": 2.0, "CCSD(T)": 1.7}, "spread_across_methods_in_powers_of_ten": 1.0, "in_ωB97M-V": {"set_by": "the products' parting", "ΔH_kJ_per_mol": 198, "log10_of_the_prefactor_of_exp(−ΔH/RT)_per_s": 20.2}}, "400 °C": {"log10_of_the_rate_per_s": {"ωB97M-V": 4.8, "PBE0-D3(BJ)": 5.3, "r²SCAN-D4": 5.1, "ωB97M(2)": 4.7, "CCSD(T)": 4.4}, "spread_across_methods_in_powers_of_ten": 0.9, "in_ωB97M-V": {"set_by": "the products' parting", "ΔH_kJ_per_mol": 197, "log10_of_the_prefactor_of_exp(−ΔH/RT)_per_s": 20.1}}}, "species": [{"species": "[In(NHMe)3]2", "name": "tris(methylamido)indium dimer", "formula": "C6H24In2N6", "spin": "singlet", "starts_relaxed": {"by the learned potential": 72, "by DFT, until clearly higher": 3}, "in_PBE0-D3(BJ)": {"bonds_to_the_centre": [{"ligand": "NHMe", "count": 3, "distances_Å": {"In–N": 2.044}, "bond_order": 0.84, "relaxed_force_constant_N_per_m": 229, "ligand's_intrinsic_charge_e": -0.39}, {"ligand": "NHMe", "count": 1, "binds": "bridging", "distances_Å": {"In–N": [2.201, 2.227]}, "sum_of_those_bonds'_orders": 1.01, "ligand's_intrinsic_charge_e": -0.28}, {"ligand": "NHMe", "count": 1, "binds": "bridging", "distances_Å": {"In–N": [2.214, 2.217]}, "sum_of_those_bonds'_orders": 1.0, "ligand's_intrinsic_charge_e": -0.29}, {"ligand": "NHMe", "count": 1, "distances_Å": {"In–N": 2.055}, "bond_order": 0.81, "relaxed_force_constant_N_per_m": 223, "ligand's_intrinsic_charge_e": -0.4}], "angles_degrees": {"N–In–N": [84, 107, 108, 110, 112, 128]}, "distance_between_the_centres_Å": 3.268, "bond_order_between_the_centres": 0.04, "centre's_charge_e": {"intrinsic": 1.08, "Bader": 1.65}, "dipole_moment_D": 0.64, "highest_filled_level_eV": -5.83, "orbital_gap_eV": 5.15, "zero_point_energy_kJ_per_mol": 849.8, "entropy_at_298_K_J_per_mol_K": 707, "strongest_harmonic_infrared_bands_[cm⁻¹,km/mol]": [[428, 184], [472, 248], [1110, 308], [2952, 335], [3026, 255]], "atoms_Å": "In 0.000 0.000 0.000; C -1.119 1.968 2.022; N 0.092 1.321 1.557; H -0.987 2.376 3.031; H -1.479 2.794 1.389; H -1.935 1.241 2.089; H 0.867 1.966 1.540; C -1.693 0.254 -2.659; N -1.841 0.351 -1.203; H -0.976 0.982 -3.047; H -2.645 0.389 -3.179; H -1.322 -0.736 -2.928; H -2.214 1.266 -0.976; C 1.576 -1.879 -1.794; N 1.510 -0.524 -1.283; H 0.607 -2.169 -2.213; H 1.846 -2.650 -1.056; H 2.296 -1.956 -2.616; H 2.425 -0.208 -0.998; In -3.019 -1.230 -0.227; C -2.526 -3.647 -2.013; N -3.505 -2.654 -1.624; H -2.844 -4.185 -2.913; H -2.294 -4.406 -1.249; H -1.579 -3.161 -2.270; H -4.414 -3.074 -1.500; C -1.130 -1.964 2.197; N -1.105 -1.773 0.743; H -1.684 -2.865 2.479; H -0.125 -2.036 2.621; H -1.627 -1.114 2.666; H -0.723 -2.608 0.312; C -4.747 0.995 0.979; N -4.179 -0.320 1.205; H -3.980 1.676 0.600; H -5.584 1.030 0.266; H -5.102 1.434 1.918; H -4.868 -0.929 1.622"}}, {"species": "In(NHMe)3", "name": "tris(methylamido)indium", "formula": "C3H12InN3", "spin": "singlet", "starts_relaxed": {"by the learned potential": 32, "by DFT, until clearly higher": 2}, "in_PBE0-D3(BJ)": {"bonds_to_the_centre": [{"ligand": "NHMe", "count": 3, "distances_Å": {"In–N": 2.019}, "bond_order": 0.89, "relaxed_force_constant_N_per_m": 247, "ligand's_intrinsic_charge_e": -0.37}], "angles_degrees": {"N–In–N": [119]}, "centre's_charge_e": {"intrinsic": 1.1, "Bader": 1.6}, "dipole_moment_D": 1.57, "highest_filled_level_eV": -6.03, "orbital_gap_eV": 5.15, "zero_point_energy_kJ_per_mol": 420.0, "entropy_at_298_K_J_per_mol_K": 460, "strongest_harmonic_infrared_bands_[cm⁻¹,km/mol]": [[404, 137], [580, 117], [1130, 312], [2980, 393], [3034, 136]], "atoms_Å": "In 0.000 0.000 0.000; C 0.196 -1.145 2.843; N -0.618 -0.969 1.660; H 0.159 -0.305 3.550; H -0.095 -2.048 3.392; H 1.243 -1.281 2.560; H -1.601 -0.925 1.878; C 2.521 1.046 -1.412; N 1.973 0.315 -0.290; H 1.913 0.876 -2.304; H 2.577 2.134 -1.262; H 3.532 0.699 -1.655; H 2.553 0.384 0.530; C -2.719 0.118 -1.425; N -1.283 0.251 -1.539; H -3.236 1.031 -1.099; H -3.164 -0.187 -2.379; H -2.967 -0.666 -0.704; H -1.017 0.908 -2.255"}}], "notes_on_the_results": {"remarks": ["The dimer is bridged by 2 NHMe."]}, "run_times": ["search over shapes, conformers and spins, with the learned potential OrbMol-v2, 2 runs (19 to 38 atoms): 173 to 996 s each on 4 vCPUs (AMD EPYC).", "PBE0-D3(BJ) relaxations and vibrations, in the DFT code (38 atoms): 1,528 s on 16 vCPUs (AMD EPYC).", "single points in four functionals, with PBE0's charges and bond orders, in the DFT code (38 atoms): 402 s on 16 vCPUs (AMD EPYC).", "PBE0-D3(BJ) relaxations and vibrations, in the DFT code (19 atoms): 316 s on 8 vCPUs (AMD EPYC).", "single points in four functionals, with PBE0's charges and bond orders, in the DFT code (19 atoms): 83 s on 8 vCPUs (AMD EPYC).", "PBE0 single points without and with spin–orbit coupling, in the DFT code (38 atoms): 34 s on 16 vCPUs (AMD EPYC).", "CCSD(T) in a triple-zeta basis, and MP2 in a quadruple-zeta one, in the DFT code (38 atoms): 119 s on one H200.", "PBE0 single points without and with spin–orbit coupling, in the DFT code (19 atoms): 16 s on 8 vCPUs (AMD EPYC).", "CCSD(T) in a triple-zeta basis, and MP2 in a quadruple-zeta one, in the DFT code (19 atoms): 277 s on 16 vCPUs (AMD EPYC)."]}